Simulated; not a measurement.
{"formula": "RbScGeBr6", "space_group": "P312", "property": "effective masses", "method": {"name": "r²SCAN+rVV10 without spin–orbit coupling or phonons, as the bare bands' conductivity masses, averaged over each edge's carriers at 300 K", "program": "The DFT code and BoltzTraP2 26.3.1"}, "notes": ["A carrier's mass is the harmonic mean over directions.", "The distance to the next band is the least at one k-point, among the states within 0.1 eV of the edge.", "A density-of-states mass gives the effective density of states at 300 K, and can lie under the conductivity mass where a band isn't parabolic.", "Coordinates of k are in the reciprocal axes of the conventional cell.", "The remaining notes are on the crystal's structure and ground state.", "The gap of a halide in r²SCAN+rVV10 is typically 25 to 35% too narrow, by our tests."], "caution": "Some of these results are doubtful; see the notes after them.", "structure": {"cell": {"a": 7.058, "c": 7.312}, "sites": [["Rb", "1a", 0, 0, 0], ["Sc", "1d", "1/3", "2/3", 0.5], ["Ge", "1f", "2/3", "1/3", 0.5], ["Br", "6l", 0.0143, 0.3781, 0.7123]], "relaxed_in": "r²SCAN+rVV10", "starting_structure": "a calculated one from the Alexandria database"}, "values": {"electron_mass_mₑ": 38, "electron_masses_by_direction_mₑ": {"in the ab plane": 36, "along c": 43}, "electron_density_of_states_mass_mₑ": 20, "effective_density_of_conduction_states_at_300_K_per_cm3": 2.2e+21, "conduction_bottom_at": "near k = (0.67, −0.33, 0.11)", "distance_to_the_next_conduction_band_eV": 0.0, "hole_mass_mₑ": 12, "hole_masses_by_direction_mₑ": {"in the ab plane": 11, "along c": 17}, "hole_density_of_states_mass_mₑ": 13, "effective_density_of_valence_states_at_300_K_per_cm3": 1.1e+21, "valence_top_at": "near k = (0.33, 0.33, 0.32)", "distance_to_the_next_valence_band_eV": 0.93}, "ground_state": {"method": "r²SCAN+rVV10", "program": "dft", "energy_above_hull_meV_per_atom": 34, "magnetic_order": "none"}, "notes_on_the_results": {"on_the_method": {"known_error": "We have no test on bands as narrow as its electrons' and holes', whose masses depend strongly on the functional, and whose real carriers often hop as small polarons."}}, "run_times": {"this_property": ["r²SCAN+rVV10 single point with band energies, 2 runs (9 atoms, 4×4×4 k-mesh): 9 s (bands at 2 k-points) and 15 s (bands at 33 k-points) on 4 vCPUs (AMD EPYC).", "r²SCAN+rVV10 single point with band energies, 3 runs (9 atoms, 4×4×4 k-mesh): from 8 s (bands at 136 k-points) to 20 s (bands at 320 k-points) on 16 vCPUs (AMD EPYC), summing to 48 s.", "BoltzTraP2, band interpolation and Boltzmann transport (9 atoms, 4 bands, 129 irreducible k-points): 3 s on 4 vCPUs (Intel Xeon).", "Together these used 15 vCPU-minutes."]}}